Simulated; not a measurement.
{"formula": "SrTe", "space_group": "Fm-3m", "property": "an insulator's gap by self-consistent GW, with excitons in the screening", "method": {"name": "QSGW with the vertex, starting from the crystal as relaxed in r²SCAN+rVV10", "program": "VASP 6.6.1; our DFT code", "as_run": ["QSGW with the vertex, by VASP on top of our DFT code's G₀W₀, on the structure that r²SCAN+rVV10 relaxed in our DFT code, without spin–orbit coupling or phonons. Starting from HSE06, the levels and orbitals are iterated in both G and the screening, first plainly and then with the attraction between electrons and holes in the screening."], "by_quantity": ["band gap, least direct gap: QSGW with the vertex"], "in_general": "Quasiparticle self-consistent GW, with a vertex that adds the attraction between electrons and holes to its screening, and so removes most of plain QSGW's excess. A like method missed measured gaps by 0.3 eV on average over 101 crystals (Großmann and colleagues, 2025). Spin–orbit coupling and phonons, which both narrow gaps, are left out. Our DFT code calculates the first step and VASP the further cycles. Our own scripts extrapolate the first step in plane waves and k-points, add the cycles' change, corrected for their coarse mesh, and interpolate onto denser bands.", "caveats": ["The vertex's step is from 16 k-points, with 7 filled bands and 89 empty ones. The numerical error is about ±0.11 eV, its largest part from the vertex's bands and cycles."]}, "notes": ["QSGW with the vertex, by VASP on top of our DFT code's G₀W₀, on the structure that r²SCAN+rVV10 relaxed in our DFT code, without spin–orbit coupling or phonons. Starting from HSE06, the levels and orbitals are iterated in both G and the screening, first plainly and then with the attraction between electrons and holes in the screening.", "The attraction between electrons and holes makes the electrons screen more strongly, and that is what narrows the gap.", "Spin–orbit coupling on Te can narrow the gap by tenths of an eV or more where its p or d states form a band edge, above all a degenerate one."], "structure": {"cell": {"a": 6.666}, "sites": [["Sr", "4a", 0, 0, 0], ["Te", "4b", 0.5, 0.5, 0.5]], "relaxed_in": "r²SCAN+rVV10", "starting_structure": "a calculated one from the Materials Project"}, "values": {"band_gap_by_QSGW_with_the_vertex_in_eV": 3.32, "least_direct_gap_by_QSGW_with_the_vertex_in_eV": 4.14}, "notes_on_the_results": {"notes": ["Band gap by QSGW with the vertex: 3.32 eV, indirect, from Γ to X. The least direct gap is 4.14 eV, at X.", "Between the two edge states HSE06 gives a gap of 2.45 eV, one step of GW from it gives 3.37, QSGW gives 3.68 and QSGW with the vertex gives 3.32."], "on_the_method": {"uncertainty_of_the_calculation": {"band gap": "0.11 eV"}}}, "run_times": {"this_calculation": ["Our DFT code, G₀W₀@HSE06 quasiparticle energies with their ground state, 2 runs (2 atoms, 181 bands, 100 eV screening cutoff): 36 s (3×3×3 k-mesh) and 42 s (4×4×4 k-mesh) on 4 vCPUs.", "Our DFT code, G₀W₀@r²SCAN quasiparticle energies with their ground state, 4 runs (2 atoms, 2×2×2 k-mesh): from 3 s (181 bands, 100 eV screening cutoff) to 2.5 min (1,358 bands, 400 eV screening cutoff) on 4 vCPUs (AMD EPYC), summing to 3.0 min.", "Our DFT code, r²SCAN+rVV10 single point with band energies (2 atoms, 5×5×5 k-mesh, bands at 7 k-points): 5 s on 4 vCPUs (Intel Xeon Platinum 8175M)."]}}